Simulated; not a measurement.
{"formula": "C10H22MgN4O16P4", "space_group": "P-1", "property": "Bader charges", "method": {"name": "r²SCAN+rVV10, with Bader's analysis of the density", "program": "our DFT code", "known_error": "In our tests on over 100 crystals, our DFT code's and VASP's mean charges of an element differed by 0.01 e in the median, and by about 0.3 e at most, in perchlorates, where our DFT code's match a calculation with all the electrons."}, "notes": ["Sites are numbered by element in the order of the structure's list, and are given only where an element's atoms differ by 0.05 e or more.", "A Bader charge is not an oxidation state: in a salt it's usually smaller, and in an alloy it also counts how the atoms share the space.", "Our own script averages the atoms' charges, and gives any maximum of the density on a bond between two like atoms of a non-metal or metalloid to those atoms.", "The remaining notes are on the crystal's structure and ground state.", "In a crystal of molecules, the gap in r²SCAN+rVV10 was typically 35 to 45% narrower than by G₀W₀ in our tests."], "values": {"mean_charges_e": {"N": -1.35, "H": 0.41, "Mg": 1.79, "C": 0.33, "P": 3.62, "O": -1.45}, "charges_of_unlike_sites_e": {"H1": 0.16, "H2": 0.62, "H3": 0.17, "H4": 0.57, "H5": 0.65, "H6": 0.11, "H7": 0.66, "H8": 0.67, "H9": 0.62, "H10": 0.19, "H11": 0.09, "C1": 0.43, "C2": 0.4, "C3": 1.1, "C4": 0.35, "C5": -0.61, "O1": -1.29, "O2": -1.57, "O3": -1.58, "O4": -1.46, "O5": -1.48, "O6": -1.15, "O7": -1.53, "O8": -1.53}, "mean_basin_volumes_Å3": {"N": 12.4, "H": 3.4, "Mg": 4.6, "C": 9.0, "P": 3.5, "O": 16.8}}, "structure": {"cell": {"a": 7.219, "b": 8.465, "c": 9.522, "alpha": 105.22, "beta": 109.98, "gamma": 97.5}, "sites": [["N", "2i", 0.1514, 0.9174, 0.4109], ["N", "2i", 0.2481, 0.846, 0.6209], ["H", "2i", 0.0078, 0.6259, 0.5426], ["H", "2i", 0.0197, 0.6834, 0.9872], ["H", "2i", 0.1117, 0.2889, 0.7318], ["H", "2i", 0.149, 0.9871, 0.3352], ["H", "2i", 0.2499, 0.7643, 0.0329], ["H", "2i", 0.2666, 0.8187, 0.8326], ["H", "2i", 0.3254, 0.5433, 0.3882], ["H", "2i", 0.3509, 0.5346, 0.0329], ["H", "2i", 0.3908, 0.453, 0.6429], ["H", "2i", 0.4163, 0.072, 0.6144], ["H", "2i", 0.4759, 0.9622, 0.8432], ["Mg", "1a", 0, 0, 0], ["C", "2i", 0.014, 0.7718, 0.3802], ["C", "2i", 0.0738, 0.7273, 0.5131], ["C", "2i", 0.2918, 0.961, 0.557], ["C", "2i", 0.3704, 0.8393, 0.7752], ["C", "2i", 0.4852, 0.6987, 0.7705], ["P", "2i", 0.3403, 0.2833, 0.332], ["P", "2i", 0.3738, 0.2734, 0.0174], ["O", "2i", 0.1173, 0.7894, 0.0202], ["O", "2i", 0.181, 0.1196, 0.2378], ["O", "2i", 0.217, 0.1088, 0.9422], ["O", "2i", 0.23, 0.4314, 0.3197], ["O", "2i", 0.2623, 0.4214, 0.0149], ["O", "2i", 0.3389, 0.5404, 0.6975], ["O", "2i", 0.463, 0.3045, 0.5029], ["O", "2i", 0.4719, 0.7091, 0.0562]], "relaxed_in": "r²SCAN+rVV10", "starting_structure": "a measured one from the Crystallography Open Database"}, "ground_state": {"method": "r²SCAN+rVV10", "program": "our DFT code", "energy_above_hull_meV_per_atom": 192, "magnetic_order": "none"}, "notes_on_the_results": {"notes": ["The basins leave out 2% of the cell, where the density is under 0.001 electrons per bohr³."]}, "run_times": {"this_property": ["Our DFT code, r²SCAN+rVV10 single point with Bader charges (57 atoms, 80 k-points): 33 s on 16 vCPUs (AMD EPYC)."]}}